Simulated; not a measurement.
{"formula": "ZnIn2SnP4", "space_group": "I-42m", "property": "self-trapping of a carrier as a small polaron", "of": {"carrier": "electron"}, "method": {"name": "r²SCAN supercell at one k-point, searched from several distortions in PBEsol, with the carrier's self-interaction avoided by taking its energy from an orbital of the distorted, neutral cell and its forces from a run with a twentieth of it", "program": "VASP 6.6.1, with our DFT code for the permittivities", "known_error": "In 34 cases in oxides and halides, of which only three were free holes, it agreed with measurement on whether a carrier traps itself."}, "notes": ["A starting distortion around a single atom was calculated for Sn and In, and for no other element.", "The values leave out spin–orbit coupling."], "values": {"trapping_energy_eV": 0.0}, "structure": {"cell": {"a": 5.775, "c": 11.587}, "sites": [["Zn", "2a", 0, 0, 0], ["In", "4d", 0, 0.5, 0.25], ["Sn", "2b", 0, 0, 0.5], ["P", "8i", 0.2401, 0.2401, 0.1189]], "relaxed_in": "r²SCAN", "starting_structure": "a calculated one, made by putting other elements into a structure from the Materials Project or the Crystallography Open Database and relaxing it with the learned potential PET-OMat"}, "ground_state": {"method": "r²SCAN", "program": "our DFT code", "energy_above_hull_meV_per_atom": 8, "magnetic_order": "none"}, "notes_on_the_results": {"notes": ["The supercell has 48 atoms, and its images lie 10.8 Å apart. In that cell, at one mean-value k-point, away from Γ, VASP relaxed two starting distortions with PBEsol, in which none bound the electron, and then the likeliest of them with r²SCAN. In r²SCAN, at that k-point, the undistorted cell's lowest empty orbital is 44% on P, 31% on Sn, 13% on In and 11% on Zn, counting only what lies within spheres about the atoms, which would miss much of it if it is s-like.", "No self-trapped electron was found. From the likeliest starting structure it spread too far to count as localised in both functionals, even when the forces that it exerts on the atoms were artificially increased. So the trapping energy is given as 0. A large polaron, wider than the cell, isn't ruled out.", "The remaining notes are on the crystal's structure and ground state.", "At its size, the gap in r²SCAN is typically 20 to 40% too narrow, by our tests, and can be under half the real one."]}, "run_times": {"this_property": ["Our DFT code, r²SCAN single point (8 atoms, 75 k-points): 7 s on 4 vCPUs (AMD EPYC).", "Our DFT code, r²SCAN DFPT Γ-point phonons, permittivity and Born charges with their ground state (8 atoms, 147 k-points, 8×8×8 k-mesh for the density and further k-points of its own for the field's response): 92 s on 16 vCPUs (AMD EPYC).", "pydefect, finite-size charge corrections: 3 s on 4 vCPUs (AMD EPYC)."]}}